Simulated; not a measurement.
{"material": "Hf0.75Zr0.25O2 with uncompensated vacancies on 4.69% of the O sites, stress-free", "wanted": "its permittivity, stiffness and piezoelectric constants", "series": ["Hf0.75Zr0.25O2 with n uncompensated anion vacancies, in a cell of 32 formula units, stress-free: the number n changes", "Fluorite oxides with 3 uncompensated anion vacancies, in a cell of 32 formula units, stress-free: the host changes"], "method": "Plane-wave PAW DFT in our DFT code, at 0 K, in a neutral periodic cell of 32 formula units, Hf24Zr8O61, with a smooth cutoff centred at 570 eV (510 in HSE06). Structures were searched with the learned potential PET-MAD, and relaxed on the forces of r²SCAN+rVV10. The cations are in one fixed quasi-random arrangement. Vacancies and guest anions are on the lowest sites that a search of each stress-free phase found. The search for the tetragonal phase leans against forms in which Hf and Zr lose their eighth bond, so such a form can lie lower. The cell's edges are relaxed and its angles held, but for the monoclinic one. Values in r²SCAN, PBEsol, LDA and HSE06 are each relaxed again in that functional, on its own lattice. Gaps are between the last filled and the first empty level on four k-points that include Γ, after a search for lower electronic states. Optical permittivities and Born charges are by perturbation theory, on k-points that our DFT code refines. The ions' harmonic response, the stiffness and the Berry phases are by finite differences on the k-point (¼, ¼, ¼), and in HSE06 on those four points.", "definitions": "Permittivities are relative and at fixed strain, stiffnesses are at fixed field, and piezoelectric constants are the proper ones. All are those of one domain, with no part from moving walls, hopping defects or a change of phase. Axes 1, 2 and 3 are x, y and z, which lie along or near each cell's a, b and c. In the polar phase a is the long axis, and c points along the polarisation as counted from the fluorite structure. The tetragonal phase has a cell like the fluorite's, and its fourfold axis is that of its largest shift, which is usually a. d33f is along c, with the plane across it clamped. A mean is a third of the trace. The effective polar frequency is that at which one vibration with all the Born charges' strength would give the ions' part of the permittivity. The shifts are means along axis 3, for a field or a strain along it, and linearity is tested only there. Coordinations are Hoppe's effective ones.", "known_errors": ["Mean errors of r²SCAN+rVV10 against measurements at room temperature, with marks that were set beforehand: monoclinic and polar fluorites' static permittivity, 17% on 4 values (mark 25%); bulk yttria-stabilised zirconia's static permittivity, 21% on 4 values (mark 20%) and 44% on 1 change with doping, which misses; doped tetragonal and cubic films' static permittivity, 41% on 6 values (mark 25%), which misses; yttria-stabilised zirconia's optical permittivity, 9% on 1 value (mark 10%).", "For HfO2 and its alloys alone, the sizes were off by these amounts: static permittivity −31 to +145% (8 values).", "For ZrO2 and its alloys alone, the sizes were off by these amounts: static permittivity −11 to +27% (6 values); optical permittivity +9% (1 value).", "Laboratories differ by up to about half on these permittivities. Stiffnesses, piezoelectric constants, strained films and uncompensated vacancies weren't checked against measurements.", "Against denser k-meshes, in one or two doped cells, the semilocal permittivities, stiffnesses and e33 moved by 0.2% at most, and the shears' e by under 2%, but the one k-point splits tetragonal HfO2's two equal principal values by up to 6%.", "In 16 polar cells VASP, along our DFT code's patterns of shifts, differed on average by 2.9% in the ions' part of ε33, 3.7% in e33 and 0.6% in C33.", "In 3 doped hafnias, the standard deviation between two or three quasi-random arrangements was 0 to 2% in the monoclinic phase's mean static permittivity, 1 to 5% in the polar one's, 18 to 39% in the tetragonal one's and 7 to 43% in e33.", "In 5 doped zirconias, the standard deviation between two or three quasi-random arrangements was 0 to 1% in the monoclinic phase's mean static permittivity, 1 to 10% in the polar one's, 2 to 7% in the tetragonal one's and 3 to 32% in e33."], "doubts": ["Some of these results are doubtful; see the notes after them."], "phases": {"polar orthorhombic (Pca2₁)": {"mean_static_permittivity": {"r²SCAN+rVV10": 22.8, "r²SCAN": 23.4, "PBEsol": 24.1, "LDA": 23.0, "HSE06": 22.3}, "static_permittivity_11_22_33": {"r²SCAN+rVV10": [19.8, 24.3, 24.3], "r²SCAN": [20.2, 25.1, 24.9], "PBEsol": [21.0, 26.2, 25.1], "LDA": [20.1, 24.9, 24.0], "HSE06": [19.3, 23.8, 23.8]}, "mean_optical_permittivity": {"r²SCAN+rVV10": 5.52, "r²SCAN": 5.5, "PBEsol": 6.08, "LDA": 6.13, "HSE06": 5.09}, "e33_C_per_m2": {"r²SCAN+rVV10": -1.76, "r²SCAN": -1.57, "PBEsol": -1.67, "LDA": -1.88, "HSE06": -1.52}, "e31_C_per_m2": {"r²SCAN+rVV10": -1.32, "r²SCAN": -1.52, "PBEsol": -1.23, "LDA": -0.97, "HSE06": -1.56}, "e32_C_per_m2": {"r²SCAN+rVV10": -1.47, "r²SCAN": -1.44, "PBEsol": -1.39, "LDA": -1.36, "HSE06": -1.38}, "e15_C_per_m2": {"r²SCAN+rVV10": -0.18, "r²SCAN": -0.22, "PBEsol": -0.17, "LDA": -0.11, "HSE06": -0.24}, "e24_C_per_m2": {"r²SCAN+rVV10": 0.63, "r²SCAN": 0.63, "PBEsol": 0.68, "LDA": 0.71, "HSE06": 0.55}, "d33_pm_per_V": {"r²SCAN+rVV10": -3.7, "r²SCAN": -2.9, "PBEsol": -3.6, "LDA": -4.5, "HSE06": -2.7}, "d31_pm_per_V": {"r²SCAN+rVV10": -1.5, "r²SCAN": -2.6, "PBEsol": -1.4, "LDA": -0.1, "HSE06": -2.9}, "d32_pm_per_V": {"r²SCAN+rVV10": -2.0, "r²SCAN": -1.8, "PBEsol": -2.0, "LDA": -1.9, "HSE06": -1.6}, "d15_pm_per_V": {"r²SCAN+rVV10": -1.9, "r²SCAN": -2.6, "PBEsol": -2.0, "LDA": -1.1, "HSE06": -2.8}, "d24_pm_per_V": {"r²SCAN+rVV10": 6.9, "r²SCAN": 7.0, "PBEsol": 8.0, "LDA": 8.0, "HSE06": 5.9}, "d33f_pm_per_V": {"r²SCAN+rVV10": -4.84, "r²SCAN": -4.24, "PBEsol": -4.8, "LDA": -5.29, "HSE06": -4.01}, "C11_C22_C33_GPa": {"r²SCAN+rVV10": [385, 390, 364], "r²SCAN": [367, 389, 370], "PBEsol": [370, 372, 347], "LDA": [401, 389, 355], "HSE06": [366, 397, 379]}, "C23_C13_C12_GPa": {"r²SCAN+rVV10": [127, 116, 154], "r²SCAN": [126, 109, 145], "PBEsol": [124, 116, 151], "LDA": [132, 131, 169], "HSE06": [127, 107, 143]}, "C44_C55_C66_GPa": {"r²SCAN+rVV10": [92, 92, 132], "r²SCAN": [90, 86, 127], "PBEsol": [85, 86, 125], "LDA": [89, 94, 134], "HSE06": [93, 86, 128]}, "Hill_bulk_and_shear_moduli_GPa": {"r²SCAN+rVV10": [214, 111], "r²SCAN": [209, 108], "PBEsol": [207, 104], "LDA": [222, 110], "HSE06": [210, 111]}, "gap_eV": {"r²SCAN+rVV10": 1.18, "r²SCAN": 1.15, "PBEsol": 0.9, "LDA": 0.88, "HSE06": 1.69}, "lattice_constants_A": {"r²SCAN+rVV10": [5.236, 5.026, 5.035], "r²SCAN": [5.25, 5.038, 5.052], "PBEsol": [5.229, 5.023, 5.03], "LDA": [5.185, 4.984, 4.985], "HSE06": [5.244, 5.037, 5.051]}, "what_explains_them_in_r²SCAN+rVV10": {"volume_per_cation_site_A3": 33.13, "density_g_per_cm3": 9.383, "by_element": {"Hf": {"coordination": 6.6, "bond_A": 2.128, "bader_charge_e": 2.68, "mean_born_charge_e": 5.27, "shift_against_O_pm_per_MV_per_cm": 0.75, "shift_against_O_pm_per_percent_of_strain": -1.24}, "Zr": {"coordination": 5.9, "bond_A": 2.144, "bader_charge_e": 2.37, "mean_born_charge_e": 4.74, "shift_against_O_pm_per_MV_per_cm": 0.85, "shift_against_O_pm_per_percent_of_strain": -1.17}, "O": {"coordination": 3.4, "bond_A": 2.13, "bader_charge_e": -1.37, "mean_born_charge_e": -2.69}}, "largest_shear_stress_that_the_held_shape_leaves_GPa": 0.3, "anions'_mean_polar_shift_A": 0.292, "vacancies'_and_guest_anions'_sites": [{"what": "anion vacancy", "bonded_sites": ["Hf", "Hf", "Zr", "Zr"], "nearest_vacancy_A": 4.2}, {"what": "anion vacancy", "bonded_sites": ["Hf", "Zr", "Zr", "Zr"], "nearest_vacancy_A": 2.8}, {"what": "anion vacancy", "bonded_sites": ["Hf", "Zr", "Zr"], "nearest_vacancy_A": 2.8}], "effective_polar_frequency_per_cm": 312, "ions'_part_of_the_permittivity_33": {"linear": 19.0, "between fields of ±1 MV/cm": 19.0}, "with_the_ions_clamped": {"e33_C_per_m2": 0.62, "C33_GPa": 427}, "ions'_part_of_e33_C_per_m2": {"linear": -2.38, "between strains of ±0.5%": -2.39}}}, "tetragonal (P4₂/nmc)": {"mean_static_permittivity": {"r²SCAN+rVV10": 72.8, "r²SCAN": 105.1, "PBEsol": 81.6, "LDA": 55.3, "HSE06": 74.9}, "static_permittivity's_principal_values": {"r²SCAN+rVV10": [17.8, 93.7, 107.1], "r²SCAN": [18.6, 49.5, 247.1], "PBEsol": [19.1, 102.8, 122.9], "LDA": [19.2, 68.7, 78.0], "HSE06": [18.0, 98.9, 107.9]}, "mean_optical_permittivity": {"r²SCAN+rVV10": 5.48, "r²SCAN": 5.41, "PBEsol": 6.04, "LDA": 6.16, "HSE06": 5.09}, "Hill_bulk_and_shear_moduli_GPa": {"r²SCAN+rVV10": [199, 66]}, "gap_eV": {"r²SCAN+rVV10": 1.08, "r²SCAN": 1.06, "PBEsol": 0.82, "LDA": 0.75, "HSE06": 1.63}, "lattice_constants_A": {"r²SCAN+rVV10": [5.164, 5.045, 5.051], "r²SCAN": [5.197, 5.074, 5.068], "PBEsol": [5.151, 5.041, 5.047], "LDA": [5.088, 5.001, 5.007], "HSE06": [5.173, 5.052, 5.058]}, "share_of_Hf_and_Zr_with_eight_bonds_of_those_that_vacancies_allow": {"r²SCAN+rVV10": 1.0, "r²SCAN": 0.7, "PBEsol": 1.0, "LDA": 1.0, "HSE06": 1.0}, "what_explains_them_in_r²SCAN+rVV10": {"volume_per_cation_site_A3": 32.9, "density_g_per_cm3": 9.447, "by_element": {"Hf": {"coordination": 6.5, "bond_A": 2.138, "bader_charge_e": 2.71, "mean_born_charge_e": 5.38, "shift_against_O_pm_per_MV_per_cm": 3.97}, "Zr": {"coordination": 5.9, "bond_A": 2.157, "bader_charge_e": 2.32, "mean_born_charge_e": 4.64, "shift_against_O_pm_per_MV_per_cm": 3.32}, "O": {"coordination": 3.3, "bond_A": 2.142, "bader_charge_e": -1.37, "mean_born_charge_e": -2.72}}, "largest_shear_stress_that_the_held_shape_leaves_GPa": 0.4, "anions'_mean_tetragonal_shift_along_a_b_c_A": [0.26, 0.01, 0.0], "vacancies'_and_guest_anions'_sites": [{"what": "anion vacancy", "bonded_sites": ["Hf", "Zr", "Zr", "Zr"], "nearest_vacancy_A": 2.6}, {"what": "anion vacancy", "bonded_sites": ["Hf", "Zr", "Zr", "Zr"], "nearest_vacancy_A": 2.6}, {"what": "anion vacancy", "bonded_sites": ["Hf", "Zr", "Zr", "Zr"], "nearest_vacancy_A": 4.0}], "effective_polar_frequency_per_cm": 158, "ions'_part_of_the_permittivity_33": {"linear": 94.8, "between fields of ±1 MV/cm": 93.6}}}, "monoclinic (P2₁/c)": {"mean_static_permittivity": {"r²SCAN+rVV10": 18.2, "r²SCAN": 18.5, "PBEsol": 19.3, "LDA": 18.6, "HSE06": 17.7}, "static_permittivity's_principal_values": {"r²SCAN+rVV10": [14.9, 19.0, 20.8], "r²SCAN": [15.2, 19.2, 21.1], "PBEsol": [15.7, 20.0, 22.1], "LDA": [15.0, 19.3, 21.3], "HSE06": [14.8, 18.1, 20.1]}, "mean_optical_permittivity": {"r²SCAN+rVV10": 5.32, "r²SCAN": 5.28, "PBEsol": 5.85, "LDA": 5.91, "HSE06": 4.89}, "Hill_bulk_and_shear_moduli_GPa": {"r²SCAN+rVV10": [168, 97]}, "gap_eV": {"r²SCAN+rVV10": 1.11, "r²SCAN": 1.09, "PBEsol": 0.77, "LDA": 0.71, "HSE06": 1.64}, "lattice_constants_A": {"r²SCAN+rVV10": [5.234, 5.09, 5.2], "r²SCAN": [5.278, 5.117, 5.195], "PBEsol": [5.246, 5.095, 5.19], "LDA": [5.187, 5.047, 5.157], "HSE06": [5.287, 5.128, 5.18]}, "what_explains_them_in_r²SCAN+rVV10": {"angles_deg": [90.0, 90.0, 99.0], "volume_per_cation_site_A3": 34.21, "density_g_per_cm3": 9.086, "by_element": {"Hf": {"coordination": 6.6, "bond_A": 2.126, "bader_charge_e": 2.68, "mean_born_charge_e": 5.23, "shift_against_O_pm_per_MV_per_cm": 0.49}, "Zr": {"coordination": 5.8, "bond_A": 2.129, "bader_charge_e": 2.34, "mean_born_charge_e": 4.51, "shift_against_O_pm_per_MV_per_cm": 0.49}, "O": {"coordination": 3.4, "bond_A": 2.128, "bader_charge_e": -1.36, "mean_born_charge_e": -2.65}}, "largest_shear_stress_that_the_held_shape_leaves_GPa": 0.2, "vacancies'_and_guest_anions'_sites": [{"what": "anion vacancy", "bonded_sites": ["Zr", "Zr", "Zr"], "nearest_vacancy_A": 2.5}, {"what": "anion vacancy", "bonded_sites": ["Hf", "Zr", "Zr", "Zr"], "nearest_vacancy_A": 2.5}, {"what": "anion vacancy", "bonded_sites": ["Hf", "Hf", "Zr", "Zr"], "nearest_vacancy_A": 3.8}], "effective_polar_frequency_per_cm": 354, "ions'_part_of_the_permittivity_33": {"linear": 13.5, "between fields of ±1 MV/cm": 13.5}}}}, "changes": {"from": "Hf0.75Zr0.25O2, stress-free", "the polar phase's mean static permittivity": {"r²SCAN+rVV10": 0.9, "r²SCAN": 0.8, "PBEsol": 0.9, "LDA": 1.1, "HSE06": 0.6, "methods_agree_on_the_sign": "yes"}, "the polar phase's e33, in C/m²": {"r²SCAN+rVV10": -0.3, "r²SCAN": -0.25, "PBEsol": -0.28, "LDA": -0.34, "HSE06": -0.2, "methods_agree_on_the_sign": "yes"}, "the polar phase's d33 with its plane clamped, in pm/V": {"r²SCAN+rVV10": -1.2, "r²SCAN": -0.96, "PBEsol": -1.19, "LDA": -1.4, "HSE06": -0.8, "methods_agree_on_the_sign": "yes"}, "the tetragonal phase's mean static permittivity": {"r²SCAN+rVV10": 3.9, "r²SCAN": 8.8, "PBEsol": 8.7, "LDA": 4.7, "HSE06": 3.8, "methods_agree_on_the_sign": "yes"}, "the monoclinic phase's mean static permittivity": {"r²SCAN+rVV10": 0.3, "r²SCAN": 0.3, "PBEsol": 0.5, "LDA": 0.6, "HSE06": 0.2, "methods_agree_on_the_sign": "too close to tell"}}, "r²SCAN+rVV10_structure_of_the_polar_phase": {"cell_A": [[10.472, 0.0, 0.0], [0.0, 10.052, 0.0], [0.0, 0.0, 10.07]], "fractional_positions": {"Hf": "0.9827 0.9908 0.0028; 0.9865 0.9898 0.5035; 0.0172 0.7586 0.2517; 0.9838 0.4925 0.5001; 0.0171 0.2579 0.7481; 0.7667 0.9900 0.2536; 0.7322 0.7596 0.0000; 0.7303 0.7537 0.4974; 0.7660 0.4905 0.2486; 0.7339 0.2590 0.5037; 0.4857 0.9928 0.9995; 0.5174 0.7583 0.7502; 0.5145 0.7584 0.2479; 0.4834 0.4906 0.0001; 0.4833 0.4901 0.4987; 0.5157 0.2603 0.7490; 0.5178 0.2590 0.2484; 0.2674 0.9909 0.7495; 0.2665 0.9914 0.2494; 0.2336 0.7606 0.0000; 0.2341 0.7590 0.4991; 0.2664 0.4905 0.2493; 0.2333 0.2578 0.9995; 0.2342 0.2595 0.4996", "Zr": "0.0120 0.7614 0.7496; 0.9840 0.4940 0.9995; 0.0164 0.2570 0.2506; 0.7654 0.9961 0.7479; 0.7641 0.4876 0.7552; 0.7385 0.2579 0.9988; 0.4851 0.9911 0.4988; 0.2649 0.4932 0.7500", "O": "0.8665 0.8554 0.8700; 0.8688 0.8532 0.3844; 0.8822 0.8534 0.1274; 0.9341 0.5853 0.8168; 0.8197 0.5936 0.5695; 0.9349 0.5875 0.3161; 0.8142 0.5912 0.0695; 0.8836 0.3563 0.6283; 0.8664 0.3547 0.3754; 0.8839 0.3538 0.1174; 0.9260 0.1012 0.8303; 0.8188 0.0868 0.5663; 0.9346 0.0863 0.3170; 0.8139 0.0850 0.0716; 0.6168 0.8973 0.8740; 0.6385 0.8897 0.6240; 0.6168 0.8924 0.3732; 0.6325 0.8957 0.1251; 0.6827 0.6612 0.8217; 0.5638 0.6594 0.5683; 0.6834 0.6589 0.3168; 0.5645 0.6622 0.0670; 0.6152 0.3897 0.8760; 0.6306 0.3966 0.6232; 0.6178 0.3934 0.3751; 0.6324 0.3971 0.1250; 0.5684 0.1580 0.5727; 0.6832 0.1586 0.3217; 0.5664 0.1629 0.0650; 0.3673 0.8557 0.8740; 0.3839 0.8547 0.6243; 0.3668 0.8541 0.3734; 0.3825 0.8554 0.1239; 0.4356 0.5887 0.8178; 0.3153 0.5888 0.5663; 0.4348 0.5879 0.3167; 0.3151 0.5895 0.0670; 0.3650 0.3558 0.8748; 0.3832 0.3539 0.6236; 0.3678 0.3537 0.3737; 0.3834 0.3546 0.1241; 0.4390 0.0897 0.8167; 0.3161 0.0895 0.5679; 0.4348 0.0889 0.3160; 0.3163 0.0891 0.0669; 0.1160 0.8982 0.8749; 0.1332 0.8959 0.6248; 0.1187 0.8951 0.3748; 0.1326 0.8964 0.1255; 0.1842 0.6628 0.8183; 0.0641 0.6645 0.5647; 0.1850 0.6609 0.3170; 0.0651 0.6659 0.0679; 0.1112 0.3902 0.8747; 0.1327 0.3965 0.6236; 0.1180 0.3960 0.3750; 0.1351 0.3943 0.1246; 0.1852 0.1599 0.8167; 0.0660 0.1620 0.5680; 0.1851 0.1608 0.3191; 0.0670 0.1589 0.0689"}}, "notes_on_the_results": {"doubts": ["In r²SCAN the tetragonal cell has distorted with the cell's own period, and only 70% of the Hf and Zr that could have eight bonds keep them. That can halve its permittivity. The other methods are in a less distorted form.", "The methods disagree widely on the tetragonal phase's mean static permittivity: from 55.3 to 105.1."]}, "run_times": ["one phase's search with PET-MAD, and its r²SCAN+rVV10 relaxations in our DFT code, 3 runs (96 atoms): 67 to 107 s each on 4 vCPUs (AMD EPYC).", "r²SCAN+rVV10 single points in our DFT code with a vacancy on each distinct site, and relaxations with steps from PET-MAD, 3 runs (95 atoms): 2,619 to 3,054 s each on 4 vCPUs (AMD EPYC).", "r²SCAN+rVV10 single points in our DFT code with a vacancy on each distinct site, and relaxations with steps from PET-MAD, 6 runs (93 to 94 atoms): 1,373 to 2,237 s each on 8 vCPUs (AMD EPYC).", "r²SCAN+rVV10 relaxations and responses to fields and strains, for 3 phases, in our DFT code (93 atoms): 244 s on one H200.", "the phases relaxed again in r²SCAN, in our DFT code, with steps from PET-MAD (93 atoms): 581 s on 8 vCPUs (AMD EPYC).", "r²SCAN relaxations and responses to fields and strains, for 3 phases, in our DFT code (93 atoms): 156 s on one H200.", "the phases relaxed again in PBEsol, in our DFT code, with steps from PET-MAD (93 atoms): 189 s on 8 vCPUs (AMD EPYC).", "PBEsol relaxations and responses to fields and strains, for 3 phases, in our DFT code (93 atoms): 127 s on one H200.", "the phases relaxed again in LDA, in our DFT code, with steps from PET-MAD (93 atoms): 240 s on 8 vCPUs (AMD EPYC).", "LDA relaxations and responses to fields and strains, for 3 phases, in our DFT code (93 atoms): 103 s on one H200.", "HSE06 relaxations and responses to fields and strains, for 3 phases, in our DFT code (93 atoms): 596 s on one H200."]}